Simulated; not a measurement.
{"formula": "InAlP2", "space_group": "I-42d", "property": "an insulator's quasiparticle gap, as photoemission measures it", "method": {"name": "a repeat of G₀W₀, starting from the crystal as relaxed in r²SCAN", "program": "VASP 6.6.1", "settings": {"start": "r²SCAN"}, "as_run": ["G₀W₀ was repeated only on a coarser k-mesh and with the smaller bases, with no estimate of the repeat's own error. The corrections for finer meshes and for the largest basis are our DFT code's in both results, and are unchecked."], "by_quantity": ["band gap, least direct gap: G₀W₀ from r²SCAN"], "the_first_calculation_in_general": "One step of many-body perturbation theory corrects a starting functional's band edges for screened exchange and correlation. Excitons, phonons and spin–orbit coupling, which usually lower absorption edges, are left out. Started from r²SCAN it averaged 0.1 eV above 24 simple solids' measured gaps, and started from HSE06 0.3, scattering by 0.2. From r²SCAN, shallow filled d levels left gaps too narrow, by 1.4 eV in CuCl and 0.5 in ZnO, probably partly because our basis is incomplete. Our DFT code calculates the quasiparticle levels. Our own scripts extrapolate them in plane waves and k-points, interpolate the corrections onto the crystal's denser bands, and for heavy atoms may estimate spin–orbit coupling from its effect in r²SCAN.", "caveats": ["The real crystal is zinc blende with In and Al at random. This is an ordered model of it, of the chalcopyrite type."]}, "notes": ["VASP repeated G₀W₀ from r²SCAN on the ground state's structure, with its own PAW files, on 4 k-points. VASP also repeated the runs that extrapolate the basis, up to a cutoff of 165 eV in the screening, on a coarse mesh. The corrections for finer meshes and higher cutoffs are our DFT code's."], "caution": "Some of these results are doubtful; see the notes after them.", "values": {"band_gap_by_G₀W₀_from_r²SCAN_in_eV": 2.63, "least_direct_gap_by_G₀W₀_from_r²SCAN_in_eV": 2.63, "excess_of_the_least_direct_gap_over_the_band_gap_by_G₀W₀_from_r²SCAN_in_eV": 0}, "structure": {"cell": {"a": 5.691, "c": 11.327}, "sites": [["In", "4a", 0, 0, 0], ["Al", "4b", 0, 0, 0.5], ["P", "8d", 0.2773, 0.25, 0.125]], "relaxed_in": "r²SCAN", "starting_structure": "a calculated one from the Alexandria database"}, "notes_on_the_results": {"notes": ["Band gap by G₀W₀: 2.63 eV with VASP's runs in place of those of our DFT code, against 2.57 from our DFT code alone.", "G₀W₀ was repeated only on a coarser k-mesh and with the smaller bases, with no estimate of the repeat's own error. The corrections for finer meshes and for the largest basis are our DFT code's in both results, and are unchecked."]}, "run_times": {"this_calculation": ["VASP, G₀W₀@r²SCAN quasiparticle energies with their ground state, 3 runs (8 atoms, 4 k-points): from 1.9 min (448 bands, 100 eV screening cutoff) to 4.8 min (912 bands, 165 eV screening cutoff) on 16 vCPUs, summing to 10 min."]}}